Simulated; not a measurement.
{"formula": "TaRh5In4", "space_group": "P4/mmm", "property": "orbital make-up of the electronic states", "method": {"name": "r²SCAN, with Löwdin's projections of the states", "program": "our DFT code", "known_error": "In our tests on 61 crystals, our DFT code and VASP agreed within 0.05 eV on a centre and 1 point on a share nine times in ten, but another choice of orbitals often changes a share by 10 to 60% of itself, and typically moves a centre by 0.1 eV, or by 0.3 for an early metal's d and 0.7 for a metal's p."}, "notes": ["Our DFT code projects the states on free atoms' orbitals, made orthogonal by Löwdin's method, and our own script averages over energy, so counts and shares are approximate.", "A shell's centre is the mean energy of the middle 80% of its filled states, over all its element's atoms, and its marks are the means around their 10% and 90% points. Its count includes its share of the bonds, so a formally empty shell has one too.", "Energies are from the Fermi level, and states are counted down to −12 eV, or −17 for Ta 5d, In 5s and In 5p. A shell may have gaps between its marks, so its centre is a mean and needn't be a level. Weight in a distant band can pull a mark far out, and the centre too.", "Densities of states are of both spins, and are converged to about 5%, except beside narrow peaks and in dips. Those at the Fermi level are averaged over about 0.1 eV, so beside a steep edge they take in its tail.", "The rest of the states lies in shells that aren't named, such as most elements' outer s, or in no orbital, as between the atoms. Most metals' empty p shells aren't projected on, so their neighbours' counts and shares take in part of that weight.", "These states are calculated without spin–orbit coupling, which would split In 5p and Ta 5d."], "structure": {"cell": {"a": 3.061, "c": 17.462}, "sites": [["Ta", "1a", 0, 0, 0], ["Rh", "1d", 0.5, 0.5, 0.5], ["Rh", "2h", 0.5, 0.5, 0.0952], ["Rh", "2h", 0.5, 0.5, 0.3016], ["In", "2g", 0, 0, 0.2019], ["In", "2g", 0, 0, 0.401]], "relaxed_in": "r²SCAN", "starting_structure": "a calculated one from the Alexandria database"}, "values": {"filled_shells": {"Ta 5d": {"electrons_per_atom": 3.7, "centre_eV": -3.3, "lower_mark_eV": -5.3, "upper_mark_eV": -0.3}, "Rh 4d": {"electrons_per_atom": 8.4, "centre_eV": -2.69, "lower_mark_eV": -4.7, "upper_mark_eV": -1.1}, "In 5s": {"electrons_per_atom": 1.0, "centre_eV": -6.95, "lower_mark_eV": -9.3, "upper_mark_eV": -3.8}, "In 5p": {"electrons_per_atom": 2.0, "centre_eV": -4.17, "lower_mark_eV": -7.9, "upper_mark_eV": -1.3}}, "states_at_the_fermi_level_per_eV_per_atom": 0.5, "mean_states_per_eV_per_atom_in_ranges_from_the_fermi_level": {"−1.5 to 0 eV": 0.65, "−0.3 to 0 eV": 0.45, "0 to 0.3 eV": 0.54, "0 to 1.5 eV": 0.53}, "shares_at_the_fermi_level_percent": {"Rh 4d": 51, "Ta 5d": 30, "In 5p": 12, "In 5s": 2, "the rest": 5}, "states_at_the_fermi_level_per_eV_per_atom_of_its_element": {"Ta 5d": 1.51, "Rh 4d": 0.51, "In 5s": 0.025, "In 5p": 0.15}}, "ground_state": {"method": "r²SCAN", "program": "our DFT code", "energy_above_hull_meV_per_atom": 29, "magnetic_order": "none"}, "notes_on_the_results": {"notes": ["Within 1.5 eV of the Fermi level the density of states, per eV and atom and averaged over about 0.1 eV, is highest (1.54) at −1.45 eV. Within 1.5 eV of the Fermi level it is lowest (0.37) at −0.35 eV."]}, "run_times": {"this_property": ["Our DFT code, r²SCAN single point with density of states (10 atoms, 432 k-points, 1,764-point k-mesh for the density of states): 31 s on 16 vCPUs (Intel Xeon)."]}}